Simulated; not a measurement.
{"formula": "BeS", "space_group": "F-43m", "property": "relaxed structure and ground state", "method": {"name": "optB88-vdW", "program": "VASP 6.6.1", "in_general": "The crystal is relaxed with density functional theory in VASP, a plane-wave PAW code, using optB88-vdW, a nonlocal van der Waals functional, with spin. DFT starts from a learned potential's guess (PET-MAD or PET-OMat) where that lies near the starting structure, and from the starting structure too where the guess goes far. A few collinear magnetic orders are tried wherever a moment survives, and the relaxation keeps the starting symmetry unless such an order lowers it. All this is at 0 K, for perfectly ordered crystals, without zero-point energy, spin–orbit coupling or a Hubbard U. VASP gives the energies, forces and stresses, and our own optimiser moves the atoms and the cell, with the stress corrected for the finite cutoff."}, "structure": {"cell": {"a": 4.871}, "sites": [["Be", "4a", 0, 0, 0], ["S", "4c", 0.25, 0.25, 0.25]], "relaxed_in": "optB88-vdW", "starting_structure": "a measured one from the Crystallography Open Database", "before_relaxation": {"space_group": "F-43m", "cell": {"a": 4.85}, "sites": [["Be", "4a", 0, 0, 0], ["S", "4c", 0.25, 0.25, 0.25]]}}, "values": {"volume_Å3_per_atom": 14.45, "density_g_per_cm3": 2.36, "formation_energy_eV_per_atom": -1.239, "band_gap_eV": 3.26, "least_direct_gap_eV": 5.69, "magnetic_order": "none"}, "measured": ["Measured at an unlisted temperature: a = 4.850 Å (Wyckoff, Crystal Structures, volume 1, 1963; COD 9008836). That cell is probably in the old kX units, and so may be 0.2% too short. The relaxed volume is 1.3% larger."], "notes_on_the_results": {"notes": ["Relaxed BeS: space group F-43m, 2 atoms in the primitive cell, 14.45 Å³ per atom, 2.36 g/cm³", "Neighbours: Be has 4 S at 2.11 Å [BeS₄ tetrahedron]. S has 4 Be at 2.11 Å. The shortest Be–Be distance is 3.44 Å.", "Formation energy: −1.239 eV per atom, from hcp Be (space group P6_3/mmc) and orthorhombic S₈ (space group Fddd).", "Magnetism: no moments survive from a start with parallel spins.", "Band gap (optB88-vdW): 3.26 eV, indirect, from Γ to X. The least direct gap is 5.69 eV, at a point near k = (0.09, 0.04, 0). Here k is in the reciprocal axes of the conventional cell."]}, "run_times": {"this_calculation": ["VASP, optB88-vdW single point, 2 runs (2 atoms): 6 s (9×9×9 k-mesh) and 7 s (6×6×6 k-mesh, spin-polarised, light settings) on 16 vCPUs (Intel Xeon).", "The learned potential PET-OMat, finite-difference Hessian to precondition DFT's relaxation (2 atoms): 12 s on 4 vCPUs (Intel Xeon).", "VASP, optB88-vdW relaxation (2 atoms, 6×6×6 k-mesh, 3 steps): 12 s on 16 vCPUs (AMD EPYC).", "VASP, optB88-vdW single point with band energies (2 atoms, 7×7×7 k-mesh, bands at 182 k-points): 17 s on 16 vCPUs (AMD EPYC).", "Together these used 12 vCPU-minutes."]}}